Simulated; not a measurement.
{"formula": "ZnF2", "space_group": "P4_2/mnm", "property": "the elastic constants, and the bulk, shear and Young's moduli, in HSE06+D3", "method": {"name": "small strains in HSE06, starting from the crystal as relaxed in HSE06+D3", "program": "dft", "run_in": "HSE06+D3", "as_run": ["The DFT code strained the relaxed crystal in HSE06+D3. Its stresses are corrected for a coarse k-mesh by runs of r²SCAN+rVV10."], "in_general": "The crystal is relaxed in HSE06, with D3 dispersion if its ground state is in HSE06+D3 or has layers, chains or molecules, and strained slightly along each independent direction, in its magnetic order. Each cell's atoms are relaxed on a coarse k-mesh, and r²SCAN's change of stress on a fine one corrects for that, except in magnetic, correlated or nearly gapless insulators. The moduli are Hill's means at 0 K. The DFT code relaxes the crystal and each strained cell's atoms, and gives the stresses. Our own scripts combine them and fit the constants."}, "notes": ["The DFT code strained the relaxed crystal in HSE06+D3. Its stresses are corrected for a coarse k-mesh by runs of r²SCAN+rVV10."], "caution": "Some of these results are doubtful; see the notes after them.", "structure": {"cell": {"a": 4.702, "c": 3.135}, "sites": [["Zn", "2a", 0, 0, 0], ["F", "4f", 0.3033, 0.3033, 0]], "relaxed_in": "HSE06+D3", "starting_structure": "a measured one from the Crystallography Open Database"}, "values": {"bulk_modulus_in_HSE06+D3_in_GPa": 115, "shear_modulus_in_HSE06+D3_in_GPa": 38, "Young's_modulus_in_HSE06+D3_in_GPa": 103}, "notes_on_the_results": {"notes": ["Elastic constants in GPa (atoms relaxed under strains of about 1%, x along a and y in the plane of a and b): C₁₁ = 131, C₁₂ = 103, C₁₃ = 93.5, C₃₃ = 204, C₄₄ = 38.5, C₆₆ = 87.3.", "A polycrystal, by Hill's mean: bulk modulus 115 GPa, shear modulus 38.2 GPa, Young's modulus 103 GPa, Poisson's ratio 0.35. The crystal is so anisotropic that the mean is only a rough guide, since Reuss's and Voigt's bounds put the shear modulus between 31.8 and 44.6 GPa.", "Held at the hybrid's lattice and not its own, and with its atoms relaxed, r²SCAN+rVV10 gives a bulk modulus of 114 GPa and a shear modulus of 37.3 GPa."]}, "run_times": {"this_calculation": ["r²SCAN+rVV10 relaxation in a fixed cell for the elastic constants, 3 runs (6 atoms, 250 k-points): from 7 s (2 steps) to 14 s (4 steps) on 4 vCPUs, summing to 32 s.", "r²SCAN+rVV10 relaxation in a fixed cell for the elastic constants, 2 runs (6 atoms, 250 k-points): 8 s (4 steps) and 61 s (5 steps) on 16 vCPUs (Intel Xeon).", "HSE06+D3 relaxation in a fixed cell for the elastic constants, 4 runs (6 atoms, 54 k-points, 3 steps): 11 s to 2.4 min each on 16 vCPUs, summing to 3.1 min.", "r²SCAN+rVV10 single point for the elastic constants, 8 runs (6 atoms): from 3 s (54 k-points) to 13 s (250 k-points) on 4 vCPUs (Intel Xeon), summing to 47 s.", "Together these used 73 vCPU-minutes."]}}